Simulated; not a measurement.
{"formula": "Tl3VS4", "space_group": "I-43m", "property": "the gap in a hybrid whose exact exchange follows the crystal's screening at every distance", "method": {"name": "a range-separated dielectric-dependent hybrid, starting from the crystal as relaxed in r²SCAN+rVV10", "program": "dft", "run_in": "DD-RSH-CAM with spin–orbit coupling", "in_general": "DD-RSH-CAM (Chen et al., 2018, Phys. Rev. Materials 2, 073803) has full exact exchange at short range, and at long range a share 1/ε∞, by r²SCAN. Elements beyond Ni bring spin–orbit coupling, except beside some lanthanides. Zero-point motion is omitted. On 37 semiconductors without O or Cu, at measured cells, its mean error was 0.16 eV, and plain HSE06's 0.22. Many oxides' gaps are 0.5 to 1 eV too wide. The DFT code gives the permittivity, the screening and the levels. Our own scripts fit the range, and find the band edges, taking levels between the k-mesh's points from a like hybrid of shorter range.", "caveats": ["Where a band edge is made of d levels whose shell isn't full, DD-RSH-CAM's gap can be far too wide: by 1 to 3 eV in the monoxides from MnO to NiO (Liu et al., 2020, J. Phys.: Condens. Matter 32, 015502). In our tests it is 0.7 eV too wide in TiO₂, whose shell is empty, and in LiCoO₂, whose cobalt has no moment, it is 6.5 eV where HSE06 gives 4.2."]}, "notes": ["The share at long range is the inverse of the electronic permittivity, which by perturbation theory in r²SCAN is 7.44.", "Where a band edge is made of d levels whose shell isn't full, DD-RSH-CAM's gap can be far too wide: by 1 to 3 eV in the monoxides from MnO to NiO (Liu et al., 2020, J. Phys.: Condens. Matter 32, 015502). In our tests it is 0.7 eV too wide in TiO₂, whose shell is empty, and in LiCoO₂, whose cobalt has no moment, it is 6.5 eV where HSE06 gives 4.2."], "structure": {"cell": {"a": 7.503}, "sites": [["Tl", "6b", 0, 0.5, 0.5], ["V", "2a", 0, 0, 0], ["S", "8c", 0.1657, 0.1657, 0.1657]], "relaxed_in": "r²SCAN+rVV10", "starting_structure": "a measured one from the Crystallography Open Database"}, "values": {"band_gap_by_DD-RSH-CAM_in_eV": 2.83, "excess_of_the_least_direct_gap_over_the_band_gap_by_DD-RSH-CAM_in_eV": 0.14, "electronic_permittivity_by_r²SCAN": 7.44, "inverse_range_of_the_screening_in_Å⁻¹": 1.21}, "notes_on_the_results": {"notes": ["The DFT code calculated the crystal as relaxed in r²SCAN+rVV10, with no atom moved, and made its orbitals self-consistent in the dielectric-dependent hybrid DD-RSH-CAM. Here its share of exact exchange falls from 100% at short range to 13.4% at long range, and the rest is PBE's. The share is half way down when two electrons are 0.39 Å apart.", "The inverse range, μ = 1.21 Å⁻¹, is fitted to the screening, as calculated at 934 wavevectors in the random-phase approximation on r²SCAN's bands.", "Band gap in DD-RSH-CAM, with spin–orbit coupling: 2.83 eV, indirect, from N to H. The least direct gap is 2.97 eV, at H. Without the coupling the band gap is 3.15 eV, and direct."]}, "run_times": {"this_calculation": ["r²SCAN DFPT permittivity and Born charges with their ground state (8 atoms, 5×5×5 k-mesh, 5×5×5 k-mesh for the density and further k-points of its own for the field's response): 11 s on 4 vCPUs (AMD EPYC).", "RPA@r²SCAN dielectric matrix at one q-point with its ground state (8 atoms, 2 k-points, 881 empty bands, 150 eV screening cutoff): 11 s on 16 vCPUs (AMD EPYC).", "DD-RSH-CAM single point (8 atoms, 4×4×4 k-mesh): 20 s on 16 vCPUs (AMD EPYC).", "r²SCAN+SOC single point with band energies (8 atoms, 3×3×3 k-mesh, with a search for the band edges over many further k-points): 6 s on 16 vCPUs (AMD EPYC).", "DD-RSH-CAM+SOC single point (8 atoms, 4×4×4 k-mesh): 4.8 min on 16 vCPUs (Intel Xeon).", "Together these used 88 vCPU-minutes."]}}